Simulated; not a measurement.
{"formula": "Rb3La3ZrSe8", "space_group": "R-3m", "property": "electric field gradients and quadrupole couplings", "method": {"name": "r²SCAN+rVV10", "program": "dft", "known_error": "In our tests on 74 crystals, 83 quadrupole couplings of various elements lay typically 10% from the measured ones, and within 25% four times in five, though small ones can be far off."}, "notes": ["The gradients are for atoms at rest. Vzz is the tensor's principal value of largest size. A coupling is the size of eQVzz/h, for the isotope's tabulated quadrupole moment Q (Stone, IAEA, INDC(NDS)-0833, 2021). A site's number counts its element's sites in the structure's order.", "The remaining notes are on the crystal's structure and ground state.", "The gap in r²SCAN+rVV10 is typically 20 to 30% too narrow, by our tests."], "structure": {"cell": {"a": 8.611, "c": 24.04}, "sites": [["Rb", "9d", 0.5, 0, 0.5], ["La", "9e", 0.5, 0, 0], ["Zr", "3a", 0, 0, 0], ["Se", "6c", 0, 0, 0.2645], ["Se", "18h", 0.1524, 0.8476, 0.0638]], "relaxed_in": "r²SCAN+rVV10", "starting_structure": "a calculated one from the Alexandria database"}, "values": {"sites": {"Rb": {"Vzz_1e21_V_per_m2": -4.57, "asymmetry": 0.07, "isotope": "87Rb", "quadrupole_coupling_size_MHz": 14.8, "highest_NQR_line_MHz": 7.39}, "La": {"Vzz_1e21_V_per_m2": 6.47, "asymmetry": 0.1, "Vzz_axis": "at 83° to its shortest bond (to Se)", "isotope": "139La", "quadrupole_coupling_size_MHz": 32.2, "highest_NQR_line_MHz": 6.9}, "Zr": {"Vzz_1e21_V_per_m2": 0.48, "asymmetry": 0.0, "isotope": "91Zr", "quadrupole_coupling_size_MHz": 2.05, "highest_NQR_line_MHz": 0.614}, "Se1": {"Vzz_1e21_V_per_m2": 2.72, "asymmetry": 0.0}, "Se2": {"Vzz_1e21_V_per_m2": 5.17, "asymmetry": 0.37}}}, "ground_state": {"method": "r²SCAN+rVV10", "program": "dft", "energy_above_hull_meV_per_atom": 31, "magnetic_order": "none"}, "notes_on_the_results": {"notes": ["Among the atoms of La, Vzz lies along 3 different directions."]}, "run_times": {"this_property": ["r²SCAN+rVV10 single point with electric field gradients (15 atoms, 108 k-points): 14 s on 16 vCPUs (Intel Xeon)."]}}